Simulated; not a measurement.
{"formula": "Cr4SnGeC2", "space_group": "P-6m2", "property": "plasma frequency and Fermi velocity", "method": {"name": "r²SCAN", "program": "The DFT code and BoltzTraP2 26.3.1", "known_error": "In our tests on 28 metals, its plasma frequencies missed the measured ones by 13% in the median and were mostly too high, most of all in the magnets Fe and FeSn, at 1.7 and 2.6 times the measured."}, "notes": ["BoltzTraP2 interpolated the bands from 273 irreducible k-points. The sums over the Fermi surface are at 300 K, without spin–orbit coupling. The plasma frequency is Drude's, unscreened. All electrons are taken to have one mean free path λ, which isn't calculated. Correlations that make electrons heavier are left out.", "These are the figures of the magnetic order that is given, and can change much with that order.", "The remaining notes are on the crystal's structure and ground state.", "r²SCAN puts the magnetic metals Cr, Fe and Co too low in energy beside many of their compounds, so one that has been made can seem unstable, most of all where that element is among its competing phases. r²SCAN puts grey tin, the reference for Sn, about 0.1 eV per atom too far below white tin, the metal (against the real difference in Mehl et al., arXiv:2010.07168). So a metal's formation energy can be about 0.1 eV too high for each Sn atom, as our fit to measured intermetallics also finds, with a wide scatter. That changes its energy above the hull only where elemental Sn is a competing phase.", "r²SCAN can give a metal moments that are too large, or that the real one lacks, and can choose the wrong order."], "structure": {"cell": {"a": 3.079, "c": 12.501}, "sites": [["Cr", "2g", 0, 0, 0.3424], ["Cr", "2h", "1/3", "2/3", 0.1826], ["Sn", "1a", 0, 0, 0], ["Ge", "1d", "1/3", "2/3", 0.5], ["C", "2i", "2/3", "1/3", 0.262]], "relaxed_in": "r²SCAN", "starting_structure": "a calculated one from the Open Quantum Materials Database"}, "values": {"plasma_frequency_eV": 3.47, "rms_fermi_velocity_1e5_m_per_s": 3.52, "resistivity_times_mean_free_path_1e-16_ohm_m2": 16.6, "lowest_plasma_frequency_eV": 1.31, "highest_plasma_frequency_eV": 4.15, "resistivity_times_mean_free_path_along_best_axis_1e-16_ohm_m2": 11.6, "resistivity_times_mean_free_path_along_worst_axis_1e-16_ohm_m2": 117}, "ground_state": {"method": "r²SCAN", "program": "dft", "energy_above_hull_meV_per_atom": 22, "magnetic_order": "antiferromagnetic"}, "notes_on_the_results": {"notes": ["The plasma frequency is 4.15 eV in the ab plane and 1.31 along c, with a root mean square of 3.47. On their own k-mesh, these sums have 0.48 states per eV and atom at the Fermi level.", "The resistivity times λ is 11.6 × 10⁻¹⁶ Ω m² in the ab plane and 117 along c, with a harmonic mean of 16.6."]}, "run_times": {"this_property": ["r²SCAN single point with band energies, 5 runs (16 atoms, 512 k-points, spin-polarised): from 36 s (bands at 54 k-points) to 2.3 min (bands at 320 k-points) on 16 vCPUs (Intel Xeon), summing to 7.2 min.", "BoltzTraP2, band interpolation and Boltzmann transport, 3 runs (16 atoms, 24 bands): from 8 s (54 irreducible k-points) to 10 s (273 irreducible k-points) on 4 vCPUs (AMD EPYC), summing to 27 s.", "Together these used 2.0 vCPU-hours."]}}